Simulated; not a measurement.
{"formula": "LiAg(BF4)2", "space_group": "P-3m1", "property": "relaxed structure and formation energy", "method": {"name": "r²SCAN", "program": "dft", "known_error": "On oxides and halides in our tests, it missed measured formation enthalpies by 0.07 eV per atom and volumes by 1% on average. Its competing phases and elements may have used any of our builds. Put on one zero, their energies agreed within 0.13 meV per atom in nine of ten, but about one magnetic run in fifty ended in another state."}, "notes": ["A learned potential took the relaxation's first steps, and DFT finished it. No distortion of lower symmetry was looked for, except any that an order of spins or orbitals brings, so the crystal may be unstable against one.", "The hull is built from a list of measured and predicted phases of these elements, in the same method. Most of those were relaxed by a learned potential and then loosely by DFT, which in a few left the potential's cell as it was.", "In our tests the cohesive energies of 22 transition metals missed by 0.4 eV per atom on average, and a compound carries its elements' errors in proportion.", "A label such as F1 counts that element's sites, in the structure's order.", "The formation energy is relative to bcc Li, fcc Ag, α-rhombohedral B and F₂ molecules.", "Our list of phases has no other structure of this formula, so none was compared.", "r²SCAN puts Cu's and Ag's filled d levels too high, so such a compound's gap is typically 1 to 2 eV too narrow, and can close."], "values": {"formation_energy_eV_per_atom": -2.845, "energy_above_hull_meV_per_atom": 4, "cohesive_energy_eV_per_atom": 4.83, "band_gap_eV": 4.64, "gap_is_direct": true, "least_direct_gap_eV": 4.64, "density_g_per_cm3": 3.35, "volume_Å3_per_atom": 11.91, "magnetic_order": "none", "dimensions_of_bonding": 3, "is_polar": false, "nearest_neighbours_Å": {"B–F": 1.39, "Li–F": 2.0, "Ag–F": 2.57}, "neighbours": {"Li": "6 F at 2.00 Å [LiF₆ octahedron, angles 85 to 95°]", "Ag": "12 F (6 at 2.57 and 6 at 2.90 Å)", "B": "4 F (1 at 1.39 and 3 at 1.40 Å)", "F1": "1 B at 1.39 Å and 3 Ag at 2.90 Å", "F2": "1 B at 1.40 Å, 1 Li at 2.00 Å and 1 Ag at 2.57 Å"}, "shortest_distances_of_other_pairs_Å": {"Li–Ag": 3.28}, "lowest_mixture_of_other_formulas": [{"formula": "AgBF4", "space_group": "Pnma", "share_of_atoms": 0.5, "formation_energy_eV_per_atom": -2.519, "structure_is_from": "the Materials Project"}, {"formula": "LiBF4", "space_group": "Cmcm", "share_of_atoms": 0.5, "formation_energy_eV_per_atom": -3.177, "structure_is_from": "our own calculations"}], "energy_above_that_mixture_meV_per_atom": 4}, "structure": {"cell": {"a": 5.011, "c": 6.569}, "sites": [["Li", "1a", 0, 0, 0], ["Ag", "1b", 0, 0, 0.5], ["B", "2d", "1/3", "2/3", 0.2612], ["F", "2d", "1/3", "2/3", 0.473], ["F", "6i", 0.1809, 0.8191, 0.1897]], "relaxed_in": "r²SCAN", "before_relaxation": {"source": "a calculated one from the Alexandria database", "space_group": "P-3m1", "cell": {"a": 5.111, "c": 6.741}, "sites": [["Li", "1a", 0, 0, 0], ["Ag", "1b", 0, 0, 0.5], ["B", "2d", "1/3", "2/3", 0.2582], ["F", "2d", "1/3", "2/3", 0.4668], ["F", "6i", 0.182, 0.818, 0.1881]]}}, "notes_on_the_results": {"notes": ["Through its 6 F, Li shares faces with 2 Ag, and corners with 6 B. Through its 12 F, Ag shares faces with 2 Li, and edges with 6 Ag and 6 B. Through its 4 F, B shares edges with 3 Ag, and corners with 3 Li.", "The LiBF₄ in the mixture lies 5 meV per atom below a measured form, which is in space group P3_121 (COD 1505727).", "No moments survive from a start with parallel spins.", "The band gap is direct, at Γ. The valence bands are as high at M, to within 0.01 eV."]}, "run_times": {"relaxation_and_ground_state": ["The learned potential PET-MAD, first guess at the structure, which DFT may not use (12 atoms): 15 s on 4 vCPUs (AMD EPYC).", "r²SCAN single point (12 atoms, 100 k-points, spin-polarised): 16 s on 4 vCPUs (Intel Xeon).", "r²SCAN relaxation (12 atoms, 100 k-points, 6 steps): 10 s on 4 vCPUs (Intel Xeon).", "r²SCAN relaxation (12 atoms, 288 k-points, 2 steps): 6 s on 16 vCPUs (Intel Xeon).", "r²SCAN single point with band energies, 2 runs (12 atoms, 100 k-points): 7 s (bands at 11 k-points) and 10 s (bands at 78 k-points) on 4 vCPUs (Intel Xeon).", "Together these used 5.5 vCPU-minutes."]}}